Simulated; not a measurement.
{"formula": "Ti4WAu3", "space_group": "P4/mmm", "property": "orbital make-up of the electronic states", "method": {"name": "r²SCAN, with Löwdin's projections of the states", "program": "our DFT code", "known_error": "In our tests on 61 crystals, our DFT code and VASP agreed within 0.05 eV on a centre and 1 point on a share nine times in ten, but another choice of orbitals often changes a share by 10 to 60% of itself, and typically moves a centre by 0.1 eV, or by 0.3 for an early metal's d and 0.7 for a metal's p."}, "notes": ["Our DFT code projects the states on free atoms' orbitals, made orthogonal by Löwdin's method, and our own script averages over energy, so counts and shares are approximate.", "A shell's centre is the mean energy of the middle 80% of its filled states, over all its element's atoms, and its marks are the means around their 10% and 90% points. Its count includes its share of the bonds, so a formally empty shell has one too.", "Energies are from the Fermi level, and states are counted down to −12 eV, or −17 for Ti 3d and W 5d. A shell may have gaps between its marks, so its centre is a mean and needn't be a level. Weight in a distant band can pull a mark far out, and the centre too.", "Densities of states are of both spins, and are converged to about 5%, except beside narrow peaks and in dips. Those at the Fermi level are averaged over about 0.1 eV, so beside a steep edge they take in its tail.", "The rest of the states lies in shells that aren't named, such as most elements' outer s, or in no orbital, as between the atoms. Most metals' empty p shells aren't projected on, so their neighbours' counts and shares take in part of that weight.", "These states are calculated without spin–orbit coupling, which would split Au 5d and W 5d.", "The remaining notes are on the crystal's structure and ground state.", "r²SCAN can give a metal moments that are too large, or that the real one lacks, and can choose the wrong order."], "caution": "The crystal's structure or ground state is in some doubt; see the notes after the results.", "values": {"filled_shells": {"Ti 3d": {"electrons_per_atom": 2.9, "centre_eV": -1.76, "lower_mark_eV": -5.3, "upper_mark_eV": -0.2}, "W 5d": {"electrons_per_atom": 5.2, "centre_eV": -1.96, "lower_mark_eV": -3.9, "upper_mark_eV": -0.6}, "Au 5d": {"electrons_per_atom": 9.6, "centre_eV": -5.24, "lower_mark_eV": -6.2, "upper_mark_eV": -3.7}}, "states_at_the_fermi_level_per_eV_per_atom": 0.88, "mean_states_per_eV_per_atom_in_ranges_from_the_fermi_level": {"−1.5 to 0 eV": 0.9, "−0.3 to 0 eV": 0.9, "0 to 0.3 eV": 0.86, "0 to 1.5 eV": 1.0}, "shares_at_the_fermi_level_percent": {"Ti 3d": 66, "W 5d": 8, "Au 5d": 6, "the rest": 19}, "states_at_the_fermi_level_per_eV_per_atom_of_its_element": {"Ti 3d": 1.17, "W 5d": 0.58, "Au 5d": 0.15}}, "structure": {"cell": {"a": 3.149, "c": 13.601}, "sites": [["Ti", "2g", 0, 0, 0.1115], ["Ti", "2g", 0, 0, 0.3697], ["W", "1c", 0.5, 0.5, 0], ["Au", "1d", 0.5, 0.5, 0.5], ["Au", "2h", 0.5, 0.5, 0.2369]], "relaxed_in": "r²SCAN", "starting_structure": "a calculated one from the Alexandria database"}, "ground_state": {"method": "r²SCAN", "program": "our DFT code", "energy_above_hull_meV_per_atom": 67, "magnetic_order": "ferromagnetic", "kind_of_order_is_decided_in_this_method": false}, "notes_on_the_results": {"notes": ["Within 1.5 eV of the Fermi level the density of states, per eV and atom and averaged over about 0.1 eV, is highest (1.34) at +1.45 eV. Within 1.5 eV of the Fermi level it is lowest (0.64) at −1.45 eV.", "The remaining notes are on the crystal's structure and ground state.", "The magnetic order is undecided, since the lowest states are too close to rank with confidence."]}, "run_times": {"this_property": ["Our DFT code, r²SCAN single point with density of states, 2 runs (8 atoms, 2,205-point k-mesh for the density of states, spin-polarised): 45 s (363 k-points) and 79 s (1,156 k-points) on 16 vCPUs (Intel Xeon)."]}}